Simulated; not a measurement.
{"formula": "Cs7Cd3Br13", "space_group": "I4/mcm", "property": "phonon spectrum", "method": {"name": "harmonic phonons by finite displacements in r²SCAN+rVV10", "program": "The DFT code for the forces and phonopy 4.13 for the interpolation, with our own scripts for the force constants and sums", "known_error": "In our tests of r²SCAN on insulators without moments, the highest optical frequency at Γ, without any longitudinal shift, was typically 1.3% from the measured one (91 crystals) and the entropy at 298 K 1.2% (62), with nine in ten within about 6 and 4%, but one soft polar mode was 30% too low."}, "notes": ["The LO–TO splitting is from Born charges and ε∞ found by perturbation theory with r²SCAN.", "The optical frequencies at Γ are without the shift of the longitudinal modes.", "The sums over the modes are given whether or not the crystal survives to each temperature, and leave out anharmonicity and thermal expansion.", "An instability between the calculated wavevectors could be missed, as could a weak one to a uniform strain.", "The Debye temperature is that of a Debye spectrum with the same mean frequency, and can lie far from the usual one, which rests on the sound waves.", "The dispersion's lines are in the reciprocal axes of the conventional cell, and run from Γ up to the wave that doubles the primitive cell. A point with * is interpolated, which is least sure for the lowest branches, and can make a real mode imaginary. At ζ = 0 the longitudinal modes have their shift for that direction. Only the lowest and the highest modes are listed, and … stands for the rest.", "The remaining notes are on the crystal's structure and ground state.", "The gap of a halide in r²SCAN+rVV10 is typically 25 to 35% too narrow, by our tests."], "structure": {"cell": {"a": 17.774, "c": 11.175}, "sites": [["Cs", "4b", 0, 0.5, 0.25], ["Cs", "8h", 0.2129, 0.7129, 0], ["Cs", "16j", 0.202, 0, 0.25], ["Cd", "4c", 0, 0, 0], ["Cd", "8h", 0.3727, 0.8727, 0], ["Br", "4a", 0, 0, 0.25], ["Br", "16k", 0.0151, 0.6586, 0], ["Br", "16k", 0.1121, 0.8898, 0], ["Br", "16l", 0.1744, 0.6744, 0.2955]], "relaxed_in": "r²SCAN+rVV10", "starting_structure": "a calculated one from the Materials Project"}, "values": {"has_imaginary_modes": false, "highest_frequency_cm-1": 215, "optical_frequencies_at_gamma_cm-1": [15, 20, 20, 27, 27, 27, 28, 28, 28, 28, 28, 28, 29, 29, 32, 34, 34, 34, 35, 35, 35, 37, 37, 37, 38, 39, 39, 40, 40, 41, 43, 43, 43, 43, 43, 46, 46, 46, 46, 46, 47, 49, 49, 50, 51, 52, 52, 52, 53, 54, 54, 55, 56, 56, 58, 58, 58, 59, 59, 60, 60, 60, 60, 61, 61, 61, 62, 62, 62, 62, 63, 65, 67, 67, 68, 68, 68, 68, 68, 70, 70, 71, 71, 71, 72, 73, 74, 74, 75, 77, 78, 79, 79, 80, 80, 84, 84, 84, 84, 87, 87, 89, 89, 91, 91, 93, 94, 97, 97, 97, 97, 123, 131, 133, 133, 133, 133, 149, 156, 174, 174, 177, 177, 179, 179, 181, 190, 190, 190, 199, 199, 205, 205, 210, 210], "highest_longitudinal_frequency_at_gamma_cm-1": 215, "dispersion_cm-1": {"(ζ, 0, 0)": {"ζ = 0": [0, 0, 0, 15, 20, 20, 27, 27, 28, 28, 28, 28, 28, 28, 29, 29, 29, 32, 33, 33, 33, "…", 199, 204, 205, 205, 210, 210], "ζ = 1/2*": [11, 12, 17, 19, 20, 20, 23, 23, 25, 26, 27, 28, 29, 30, 30, "…", 203, 206, 206, 209, 210], "ζ = 1*": [18, 19, 19, 21, 21, 21, 21, 23, 23, 23, 27, 29, 30, 30, 30, 30, 31, 31, 33, 33, 33, "…", 191, 202, 202, 206, 206, 209, 210]}, "(ζ, ζ, 0)": {"ζ = 0": [0, 0, 0, 15, 20, 20, 27, 27, 28, 28, 28, 28, 28, 28, 29, 29, 29, 32, 33, 33, 33, "…", 199, 204, 205, 205, 210, 210], "ζ = 1/4*": [5, 8, 15, 16, 20, 20, 23, 25, 27, 27, 28, 28, 29, 30, 30, "…", 204, 205, 206, 209, 210], "ζ = 1/2*": [8, 15, 16, 16, 20, 21, 23, 25, 26, 26, 27, 30, 30, 30, 30, "…", 204, 205, 206, 209, 210]}, "(0, 0, ζ)": {"ζ = 0": [0, 0, 0, 15, 20, 20, 27, 27, 27, 28, 28, 28, 28, 28, 29, 29, 29, 32, 33, 33, 34, 35, 35, 35, "…", 190, 199, 199, 205, 210, 210, 215], "ζ = 1/2*": [16, 16, 21, 22, 22, 24, 24, 26, 26, 26, 28, 28, 28, 29, 30, 30, 33, 33, 33, 34, 35, 35, "…", 190, 199, 199, 209, 210, 210, 211], "ζ = 1*": [18, 19, 19, 21, 21, 21, 21, 23, 23, 23, 27, 29, 30, 30, 30, 30, 31, 31, 33, 33, 33, "…", 191, 202, 202, 206, 206, 209, 210]}}, "density_of_states": {"bin_width_cm-1": 20, "percent_of_modes": [2, 20, 24, 22, 14, 1, 4, 2, 4, 4, 3]}, "mean_frequency_cm-1": 76, "mean_frequency_by_element_cm-1": {"Cs": 52, "Cd": 105, "Br": 83}, "debye_temperature_of_the_mean_frequency_K": 147, "widest_gap_cm-1": 15, "branch_groups": [{"branches": 114, "range_cm-1": [0, 102], "kinetic_energy_percent": {"Br": 54, "Cs": 37}}, {"branches": 6, "range_cm-1": [113, 142], "kinetic_energy_percent": {"Br": 58, "Cd": 41}}, {"branches": 2, "range_cm-1": [149, 159], "kinetic_energy_percent": {"Br": 88, "Cd": 11}}, {"branches": 10, "range_cm-1": [174, 191], "kinetic_energy_percent": {"Br": 77, "Cd": 22}}, {"branches": 6, "range_cm-1": [199, 215], "kinetic_energy_percent": {"Br": 57, "Cd": 42}}], "zero_point_energy_meV_per_atom": 14.2, "vibrational_free_energy_meV_per_atom": {"50 K": 11, "100 K": -1, "200 K": -40, "298 K": -91, "600 K": -292, "1000 K": -618}, "vibrational_entropy_J_per_K_mol_atoms": {"50 K": 15.0, "100 K": 28.8, "200 K": 44.9, "298 K": 54.6, "600 K": 71.9, "1000 K": 84.6}, "isochoric_heat_capacity_J_per_K_mol_atoms": {"50 K": 17.2, "100 K": 22.0, "200 K": 24.1, "298 K": 24.6, "600 K": 24.8, "1000 K": 24.9}, "isochoric_specific_heat_at_298_K_J_per_g_K": 0.245, "mean_on_site_force_constant_N_per_m": {"Cs": 24, "Cd": 99, "Br": 45}, "rms_displacement_along_one_axis_at_298_K_Å": {"Cs": 0.197, "Cd": 0.165, "Br": 0.199}, "rms_displacement_along_one_axis_at_0_K_Å": {"Cs": 0.055, "Cd": 0.048, "Br": 0.06}, "rms_displacement_by_axis_at_298_K_Å": {"Cs": {"c": 0.175, "perpendicular to c": 0.208}, "Cd": {"c": 0.143, "perpendicular to c": 0.174}, "Br": {"c": 0.186, "perpendicular to c": 0.205}}}, "ground_state": {"method": "r²SCAN+rVV10", "program": "dft", "energy_above_hull_meV_per_atom": 9, "magnetic_order": "none"}, "notes_on_the_results": {"notes": ["The force constants are from frozen waves at Γ alone, on a superlattice that is at least 11 Å across.", "No wave that doubles the cell was calculated."]}, "run_times": {"this_property": ["r²SCAN+rVV10 single point, 23 runs (46 atoms, 2×2×2 k-mesh): 18 to 34 s each on 16 vCPUs (AMD EPYC), summing to 9.7 min.", "r²SCAN DFPT permittivity and Born charges with their ground state (46 atoms, 2×2×2 k-mesh, further k-points of its own for the field's response): 49 s on 16 vCPUs (AMD EPYC).", "phonopy, phonon spectrum and thermal properties from given force constants (46 atoms): 8 s on 4 vCPUs (AMD EPYC).", "phonopy, phonon density of states from given force constants (46 atoms): 4 s on 4 vCPUs (AMD EPYC).", "phonopy, phonon dispersion from given force constants (46 atoms): 3 s on 4 vCPUs (AMD EPYC).", "Together these used 2.8 vCPU-hours."]}}